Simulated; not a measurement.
{"formula": "Li2UN2", "space_group": "P-3m1", "property": "lattice thermal conductivity", "of": {"temperature_K": 600}, "method": {"name": "the phonons' Boltzmann equation with three-phonon, four-phonon and isotope scattering but none by electrons or spins, and wave-like tunnelling between branches, on forces from r²SCAN", "program": "The DFT code, phono3py 4.13 and FourPhonon 1.3, with our own scripts for the force constants", "known_error": "Our test against measurement left out runs that failed such a check."}, "notes": ["The crystal is taken as perfectly ordered, and any mixing of its elements on one kind of site, as in a solid solution, would usually lower the conductivity, and greatly if their masses differ widely.", "The forces are those of the antiferromagnetic state that was calculated, at 0 K. Heat that the spins carry is left out, and so is their scattering of phonons. That scattering would lower the lattice's part, above all where the spins are disordered. In r²SCAN the crystal has no gap, or one of under 0.1 eV. Heat that electrons carry, which is most of a good metal's, is left out, and so is their scattering of phonons. In our test, InAs, InSb and black phosphorus, whose calculated gaps are under 0.1 eV, came within 13% of their measured conductivities. Cu, TiC and θ-TaN came within 15% of the lattice's part in published calculations that have that scattering, but W was 4 times as high. Al was about 2 to 3.5 times as high as published even without it. TiN, HfN, TaC and NbC, which were checked for their high values, were 4 to 9 times as high as published lattice parts.", "The supercells' electrons are smeared by 0.2 eV, which weakens any anomaly that comes from the Fermi surface.", "Wavevectors q are in the reciprocal axes of the conventional cell.", "The vibrations are calculated without spin–orbit coupling, which can shift them with such heavy atoms.", "The remaining notes are on the crystal's structure and ground state.", "A partly filled 5f shell has several states in r²SCAN, and a calculation can end in one that is up to 0.1 eV per atom above the lowest, with another gap and another ranking of the magnetic orders. In our tests, r²SCAN's volumes for metals with moments on uranium ran from 4% too small to 7% too large. In our tests against measurement, r²SCAN bound U₂N₃ too strongly, by 0.12 to 0.15 eV per atom, though it had UN's formation energy right.", "DFT can miss strong correlation in the 5f bands of uranium, so the real states at the Fermi level may be quite different.", "r²SCAN can give a metal moments that are too large, or that the real one lacks, and can choose the wrong order."], "caution": "Some of these results are doubtful; see the notes after them.", "structure": {"cell": {"a": 3.507, "c": 5.509}, "sites": [["Li", "2d", "1/3", "2/3", 0.3959], ["U", "1a", 0, 0, 0], ["N", "2d", "1/3", "2/3", 0.772]], "relaxed_in": "r²SCAN", "starting_structure": "a calculated one from the Materials Project"}, "values": {"conductivity_W_per_m_K": null}, "ground_state": {"method": "r²SCAN", "program": "dft", "energy_above_hull_meV_per_atom": 42, "magnetic_order": "antiferromagnetic", "kind_of_order_is_decided_in_this_method": false}, "notes_on_the_results": {"notes": ["The conductivity isn't settled, since the fitted force constants miss the harmonic forces by 6.9%, where the limit is 5%. That is a failure of the fit, which in a magnet or a metal can come of the electrons changing their state as the atoms move.", "The fitted force constants miss the cubic forces by 42.2%, where the limit is 25%. That is a failure of the fit, which in a magnet or a metal can come of the electrons changing their state as the atoms move. Its phonons' widths are on average 14.1% of their frequencies, where we trust this perturbation theory only up to 8%. The solution itself came to 2.29 W/(m K), as a mean over directions. That and the figures below may be far off, and count as no values. In our tests, crystals that were too anharmonic mostly came out at 0.4 to 0.9 times their measured conductivities, but CuI at 4 times. The force constants were fitted to the forces in 24 randomly displaced supercells, without the long-range forces of Born charges, which need a gap.", "By direction, the solution came to 2.56 W/(m K) in the plane of a and b, and 1.75 along c.", "The heat capacity is 3.34 MJ/(m³ K). In displacements as large as classical thermal motion's, the cubic forces are 27% of the harmonic ones. The strongest bonds set that figure, which says little of a loosely held atom. Over all the modes, most of which carry little heat, the phonons' widths are on average 14.1% of their frequencies. Four-phonon collisions make 13% of the scattering of those that carry the heat.", "Half of the heat is carried by phonons below 71 cm⁻¹, and nine tenths below 145, in a spectrum that reaches 535 and whose widest gap runs from 392 to 441. Half is carried by free paths of over 7.2 nm, in modes that hold 1.3% of the heat capacity. Half is carried by phonons that are faster than 2.5 km/s, and half by those that live longer than 2.6 ps. These medians follow whichever modes still carry the heat, so more scattering can raise them.", "By frequency, in steps of 50 cm⁻¹ from zero, the shares of the heat are 35, 35, 21, 1, 2 and 2%, with 3% above 300. By branch, counted from the lowest at each wavevector, the first 6 carry 19, 33, 39, 1, 1 and 1%, and the other 9 together 5%.", "These are the 8 modes with the largest shares of the heat on this mesh of 2,475 wavevectors, each with its number of equivalent wavevectors, its frequency, speed and lifetime, and their joint share: branch 3 at q = (0, 0, 1/11), ×2, 27 cm⁻¹, 4.7 km/s, 49 ps, 4.8%; branch 3 at q = (1/15, 0, 0), ×6, 37 cm⁻¹, 5.1 km/s, 8.5 ps, 3.8%; branch 3 at q = (0, 1/15, 1/11), ×6, 48 cm⁻¹, 4.8 km/s, 7.8 ps, 2.5%; branch 2 at q = (1/15, 0, 0), ×6, 23 cm⁻¹, 3.2 km/s, 13 ps, 2.3%; branch 1 at q = (1/15, 0, 0), ×6, 21 cm⁻¹, 3.0 km/s, 15 ps, 2.2%; branch 2 at q = (1/15, 0, 1/11), ×6, 32 cm⁻¹, 3.3 km/s, 14 ps, 2.0%; branch 1 at q = (1/15, 0, 1/11), ×6, 26 cm⁻¹, 3.0 km/s, 16 ps, 1.9%; branch 3 at q = (1/15, 0, 1/11), ×6, 42 cm⁻¹, 4.4 km/s, 5.2 ps, 1.4%. The modes nearest Γ also stand for the longer waves that the mesh misses, so their shares, and those of the lowest frequencies, depend on the mesh.", "It would be 14% higher without four-phonon scattering, the same with one isotope of each element, and the same by relaxation times, which treat every collision as resisting the flow. Tunnelling between modes gives 15% of it, or 0.34 W/(m K), which is left out of the shares of the heat above. Our own correction for the longest sound waves, which phono3py's mesh samples poorly, gives 9% of the conductivity. In grains of 100 nm, whose walls scatter every phonon, it is 1.97 W/(m K), or 86% as much. That includes 0.34 W/(m K) of tunnelling, which was calculated again with the walls' scattering added to the modes' widths. Of the heat in those grains, tunnelling aside, half is carried below 79 cm⁻¹ and nine tenths below 154, and the lowest three branches carry 90%. With tunnelling, the conductivity within such a grain is 2.31 W/(m K) along a, 2.31 along b and 1.29 along c. Tunnelling isn't calculated again for the mean values without four-phonon scattering and with one isotope of each element, but is held at 0.34 W/(m K).", "By the fitted force constants, the lowest optical mode at Γ is 222 cm⁻¹, moving the atoms mostly perpendicular to c, with 45% of its kinetic energy on N, 40% on Li and 15% on U; and the lowest mode of the waves that double the cell, at A, is 60 cm⁻¹, moving the atoms mostly perpendicular to c, with 95% of its kinetic energy on U. A mode can be low because its atoms are heavy, so these shares needn't show which atom is held most loosely.", "At 600 K its phonons are strongly damped. Heat then also shifts their frequencies, which is left out, and can change the value by a third or more.", "Its harmonic spectrum, by frozen waves, isn't settled, since shifts of the atoms by about 0.003 Å changed the energy or the moments by more than harmonic forces allow. So its stability isn't known, and the same may have spoilt the numbers here.", "The remaining notes are on the crystal's structure and ground state.", "The crystal's relaxation began in space group P-3 with 15 atoms in the primitive cell, and ended within 0.03 Å of the higher symmetry of space group P-3m1.", "The ground state's moments on uranium are the spins alone, without the orbital moments that spin–orbit coupling brings. The real moments on uranium, and their order, may be quite different, and in many such metals they vanish.", "The magnetic order is undecided, since the lowest states are too close to rank with confidence."]}, "run_times": {"this_property": ["Drawing of randomly displaced supercells: 1 s on 4 vCPUs (Intel Xeon).", "r²SCAN single point, 28 runs (spin-polarised): from 3.0 min (120 atoms, 2×2×2 k-mesh) to 70 min (150 atoms, 48 k-points) on 16 vCPUs, summing to 5.6 h.", "phono3py and FourPhonon, phonon Boltzmann transport with three-phonon scattering and randomly sampled four-phonon processes, after a fit of force constants to given forces (5 atoms, 2,475 three-phonon q-points): 2.1 min on 16 vCPUs (Intel Xeon).", "Together these used 90 vCPU-hours."]}}